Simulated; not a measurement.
{"formula": "BaCaSe2", "space_group": "P6_3/mmc", "property": "orbital make-up of the electronic states", "method": {"name": "r²SCAN+rVV10, with Löwdin's projections of the states", "program": "our DFT code", "known_error": "In our tests on 61 crystals, our DFT code and VASP agreed within 0.05 eV on a centre and 1 point on a share nine times in ten, but another choice of orbitals often changes a share by 10 to 60% of itself, and typically moves a centre by 0.1 eV, or by 0.3 for an early metal's d and 0.7 for a metal's p."}, "notes": ["Our DFT code projects the states on free atoms' orbitals, made orthogonal by Löwdin's method, and our own script averages over energy, so counts and shares are approximate.", "A shell's centre is the mean energy of the middle 80% of its filled states, over all its element's atoms, and its marks are the means around their 10% and 90% points. Its count includes its share of the bonds, so a formally empty shell has one too.", "Energies are from the valence-band top, and states are counted down to −17 eV. A shell may have gaps between its marks, so its centre is a mean and needn't be a level. Weight in a distant band can pull a mark far out, and the centre too.", "The shares of the highest filled and the lowest empty state are means over any states that are degenerate with them. Those within 0.3 eV can differ, since a flatter band nearby can outweigh that state.", "The rest of the states lies in shells that aren't named, such as most elements' outer s, or in no orbital, as between the atoms. Most metals' empty p shells aren't projected on, so their neighbours' counts and shares take in part of that weight.", "The empty d shells of Ba and Ca are projected on for the shares, and not for the counts.", "The d shells of Ba and Ca are wide enough to take in part of the neighbours' states, so their weight in the filled states can be too high.", "These states are calculated without spin–orbit coupling, which would split Ba 5p and Se 4p.", "The remaining notes are on the crystal's structure and ground state.", "The gap in r²SCAN+rVV10 is typically 20 to 30% too narrow, by our tests."], "structure": {"cell": {"a": 4.357, "c": 14.788}, "sites": [["Ba", "2c", "1/3", "2/3", 0.25], ["Ca", "2a", 0, 0, 0], ["Se", "4f", "1/3", "2/3", 0.6109]], "relaxed_in": "r²SCAN+rVV10", "starting_structure": "a calculated one from the Alexandria database"}, "values": {"filled_shells": {"Ba 5p": {"electrons_per_atom": 6.0, "centre_eV": -12.44, "lower_mark_eV": -13.1, "upper_mark_eV": -11.1}, "Se 4p": {"electrons_per_atom": 5.4, "centre_eV": -1.42, "lower_mark_eV": -2.4, "upper_mark_eV": -0.7}}, "shares_within_0.3_eV_of_the_valence_band_top_percent": {"Se 4p": 92, "Ba 5d": 3, "Ca 3d": 1, "the rest": 3}, "shares_within_0.3_eV_of_the_conduction_band_bottom_percent": {"Ba 5d": 59, "Ca 3d": 29, "Se 4p": 4, "the rest": 8}, "shares_of_the_highest_filled_state_percent": {"Se 4p": 97, "the rest": 3}, "shares_of_the_lowest_empty_state_percent": {"Ba 5d": 57, "Ca 3d": 33, "Se 4p": 3, "the rest": 7}}, "ground_state": {"method": "r²SCAN+rVV10", "program": "our DFT code", "energy_above_hull_meV_per_atom": 59, "magnetic_order": "none"}, "notes_on_the_results": {"notes": ["The highest energy at which Ba 5p holds most of the states is −12.23 eV, and the next band begins 0.30 eV above that."]}, "run_times": {"this_property": ["Our DFT code, r²SCAN+rVV10 single point with density of states, 2 runs (8 atoms, 147 k-points, 900-point k-mesh for the density of states): 12 to 13 s each on 16 vCPUs (AMD EPYC).", "Of these, the runs added for the analysis of the shells (methods run: r²SCAN+rVV10) used 3.5 vCPU-minutes.", "Of these, the runs added for the analysis of the band edges (methods run: r²SCAN+rVV10) used 3.2 vCPU-minutes.", "A calculation may also rest on runs that weren't added for it."]}}